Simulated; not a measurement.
{"formula": "Ru2VGa", "space_group": "Fm-3m", "property": "phonon-limited electrical resistivity", "method": {"name": "Harmonic phonons and their coupling to the electrons by linear response in r²SCAN, without spin–orbit coupling, and then the Boltzmann equation, whose result our own script scales to the converged plasma energy", "program": "dft", "known_error": "In our tests it gave 0.35 to 1.6 times the measured resistivities of 37 compounds, and typically 0.85 times."}, "notes": ["The mesh of phonons stands for a supercell 13 Å wide. The electrons' smearing of 0.4 eV, with which the phonons were calculated, can hide a weak charge-density wave. For the sums over the Fermi surface, the phonons and their coupling were interpolated onto a much denser mesh.", "The wire is a square one along an edge of the cubic cell, whose walls scatter every electron diffusely. Wires in other directions may differ: in our two tests on cubic metals, they gave up to 7% more in NiAl, and about twice as much in ReO₃.", "In our tests on 20 superconductors, λ in r²SCAN was typically 1.5 times the value inferred from experiment."], "caution": "Some of these results are doubtful; see the notes after them.", "structure": {"cell": {"a": 5.973}, "sites": [["Ru", "8c", 0.25, 0.25, 0.25], ["V", "4a", 0, 0, 0], ["Ga", "4b", 0.5, 0.5, 0.5]], "relaxed_in": "r²SCAN", "starting_structure": "a calculated one from the Materials Cloud three-dimensional crystals database, as copied in the data set Massive Atomic Diversity"}, "values": {"resistivity_300K_microohm_cm": 24, "resistivity_rise_300K_percent_per_K": 0.38, "resistivity_77K_microohm_cm": 2.8, "resistivity_of_8nm_wire_along_best_of_three_axes_300K_microohm_cm": 71, "current_weighted_mean_free_path_300K_nm": 19, "drude_lifetime_300K_fs": 44, "electronic_thermal_conductivity_by_wiedemann_franz_300K_W_per_m_K": 30, "plasma_energy_eV": 2.1, "root_mean_square_fermi_speed_1e6_m_per_s": 0.42, "states_of_both_spins_at_fermi_level_per_eV_per_atom": 0.13, "electron_phonon_coupling_lambda": 0.1, "transport_electron_phonon_coupling": 0.1, "phonon_energy_below_which_half_of_the_transport_coupling_lies_meV": 22, "phonon_energy_below_which_half_of_the_resistivity_at_77K_lies_meV": 20}, "ground_state": {"method": "r²SCAN", "program": "dft", "energy_above_hull_meV_per_atom": 0, "magnetic_order": "none"}, "notes_on_the_results": {"notes": ["In μΩ cm, the resistivity is 1207 times the transport coupling, λ_tr, over the square of the plasma energy in eV, times 0.93 for how fully 300 K excites the phonons, and times 0.97 for the rest: the current favours the states that scatter least, and the bands change within kT of the Fermi level. The rise with temperature and the value at 77 K are by Ziman's formula, which at 77 K lay 10 to 80% above the full Boltzmann equation in our tests.", "The mean free path isn't scaled to the converged plasma energy, and its convergence with the mesh for the Fermi surface wasn't checked. With an eighth of the points on the mesh for the Fermi surface, the resistivity comes out 2% lower, and the wire's differs by 2%. The full mesh's density of states is within 3% of the converged one. The phonons' own mesh wasn't refined. The phonons were calculated directly at none of the wavevectors that would double the primitive cell, so an instability there could be missed."]}, "run_times": {"this_property": ["r²SCAN single point (4 atoms, 6×6×6 k-mesh): 4 s on 4 vCPUs (AMD EPYC).", "r²SCAN relaxation, 2 runs (4 atoms): 6 s (9×9×9 k-mesh, 4 steps) and 9 s (16×16×16 k-mesh, 2 steps) on 4 vCPUs (AMD EPYC).", "r²SCAN DFPT electron–phonon coupling with its ground state, Boltzmann resistivity and Eliashberg equations (4 atoms, 9×9×9 k-mesh, 3×3×3 q-mesh, 24×24×24 fine k- and q-mesh): 7.7 min on 16 vCPUs (AMD EPYC).", "Together these used 2.1 vCPU-hours."]}}